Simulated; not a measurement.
{"formula": "Mg2InN", "space_group": "R-3m", "property": "orbital make-up of the electronic states", "method": {"name": "r²SCAN, with Löwdin's projections of the states", "program": "our DFT code", "known_error": "In our tests on 61 crystals, our DFT code and VASP agreed within 0.05 eV on a centre and 1 point on a share nine times in ten, but another choice of orbitals often changes a share by 10 to 60% of itself, and typically moves a centre by 0.1 eV, or by 0.3 for an early metal's d and 0.7 for a metal's p."}, "notes": ["Our DFT code projects the states on free atoms' orbitals, made orthogonal by Löwdin's method, and our own script averages over energy, so counts and shares are approximate.", "A shell's centre is the mean energy of the middle 80% of its filled states, over all its element's atoms, and its marks are the means around their 10% and 90% points. Its count includes its share of the bonds, so a formally empty shell has one too.", "What a shell has below the lowest energy that is counted, as in the 2s bands of N, O and F, is left out, so its count can be short.", "Energies are from the Fermi level, and states are counted down to −12 eV, or −17 for In 5s. A shell may have gaps between its marks, so its centre is a mean and needn't be a level. Weight in a distant band can pull a mark far out, and the centre too.", "Densities of states are of both spins, and are converged to about 5%, except beside narrow peaks and in dips. Those at the Fermi level are averaged over about 0.1 eV, so beside a steep edge they take in its tail.", "The rest of the states lies in shells that aren't named, such as most elements' outer s, or in no orbital, as between the atoms. Most metals' empty p shells aren't projected on, so their neighbours' counts and shares take in part of that weight.", "These states are calculated without spin–orbit coupling, which would split In 5p."], "structure": {"cell": {"a": 3.216, "c": 22.717}, "sites": [["Mg", "6c", 0, 0, 0.2117], ["In", "3a", 0, 0, 0], ["N", "3b", 0, 0, 0.5]], "relaxed_in": "r²SCAN", "starting_structure": "a calculated one from the Alexandria database"}, "values": {"filled_shells": {"In 5s": {"electrons_per_atom": 1.4, "centre_eV": -4.95, "lower_mark_eV": -8.2, "upper_mark_eV": -1.4}, "In 5p": {"electrons_per_atom": 2.3, "centre_eV": -2.84, "lower_mark_eV": -6.7, "upper_mark_eV": -0.4}, "N 2p": {"electrons_per_atom": 5.1, "centre_eV": -2.83, "lower_mark_eV": -4.7, "upper_mark_eV": -1.3}}, "states_at_the_fermi_level_per_eV_per_atom": 0.22, "mean_states_per_eV_per_atom_in_ranges_from_the_fermi_level": {"−1.5 to 0 eV": 0.31, "−0.3 to 0 eV": 0.22, "0 to 0.3 eV": 0.2, "0 to 1.5 eV": 0.21}, "shares_at_the_fermi_level_percent": {"In 5p": 66, "N 2p": 11, "In 5s": 9, "the rest": 14}, "states_at_the_fermi_level_per_eV_per_atom_of_its_element": {"In 5s": 0.082, "In 5p": 0.59, "N 2p": 0.095}}, "ground_state": {"method": "r²SCAN", "program": "our DFT code", "energy_above_hull_meV_per_atom": 46, "magnetic_order": "none"}, "notes_on_the_results": {"notes": ["Within 1.5 eV of the Fermi level the density of states, per eV and atom and averaged over about 0.1 eV, is highest (0.48) at the lower end of that range. Within 1.5 eV of the Fermi level it is lowest (0.14) at +1.10 eV."]}, "run_times": {"this_property": ["Our DFT code, r²SCAN single point with density of states (4 atoms, 13×13×13 k-mesh, 24×24×24 k-mesh for the density of states): 12 s on 16 vCPUs (AMD EPYC)."]}}